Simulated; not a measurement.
{"formula": "C14H20N2O", "space_group": "P-1", "property": "relaxed structure and formation energy", "method": {"name": "r²SCAN+rVV10", "program": "dft", "known_error": "On molecular and organic crystals with hydrogen in our tests, none with a Hubbard U, it put 14 formation energies 0.1 eV per atom below their measured enthalpies, and made volumes 5% too small, on average. Its competing phases and elements may have used any of our builds. Put on one zero, their energies agreed within 0.13 meV per atom in nine of ten, but about one magnetic run in fifty ended in another state."}, "notes": ["The hull is built from a list of measured and predicted phases of these elements, in the same method. Most of those were relaxed by a learned potential and then loosely by DFT, which in a few left the potential's cell as it was.", "The formation energy leaves out zero-point energy, which matters with so much hydrogen.", "The cohesive energy is relative to free atoms, and not to free molecules.", "An organic compound can lie far above the hull and still keep, since its bonds change only over high barriers.", "The groups are judged by their atoms' distances, and leave out bonds to metals.", "A label such as C1 counts that element's sites, in the structure's order.", "The formation energy is relative to graphite, H₂ molecules, O₂ molecules and N₂ molecules.", "Our list of phases has no other structure of this formula, so none was compared.", "In a crystal of molecules, the gap in r²SCAN+rVV10 was typically 35 to 45% narrower than by G₀W₀ in our tests."], "structure": {"cell": {"a": 6.371, "b": 9.823, "c": 9.659, "alpha": 85.7, "beta": 71.44, "gamma": 80.37}, "sites": [["C", "2i", 0, 0.2009, 0.2666], ["C", "2i", 0.0143, 0.6828, 0.8472], ["C", "2i", 0.0538, 0.274, 0.3863], ["C", "2i", 0.0508, 0.4252, 0.3299], ["C", "2i", 0.092, 0.8605, 0.1684], ["C", "2i", 0.1349, 0.9475, 0.2785], ["C", "2i", 0.1543, 0.4074, 0.1644], ["C", "2i", 0.1952, 0.5167, 0.6554], ["C", "2i", 0.2375, 0.5879, 0.7807], ["C", "2i", 0.283, 0.2008, 0.3844], ["C", "2i", 0.3255, 0.7883, 0.0846], ["C", "2i", 0.3549, 0.8732, 0.3049], ["C", "2i", 0.4355, 0.7487, 0.2044], ["C", "2i", 0.4895, 0.0159, 0.7347], ["H", "2i", -0.0146, 0.7844, 0.2274], ["H", "2i", 0.0095, 0.2785, 0.0451], ["H", "2i", -0.0056, 0.9606, 0.3807], ["H", "2i", 0.0061, 0.9237, 0.099], ["H", "2i", 0.0614, 0.7327, 0.503], ["H", "2i", 0.1331, 0.485, 0.3818], ["H", "2i", 0.1567, 0.8419, 0.6938], ["H", "2i", 0.1424, 0.5057, 0.1042], ["H", "2i", 0.2196, 0.4043, 0.6675], ["H", "2i", 0.2717, 0.5118, 0.8622], ["H", "2i", 0.3082, 0.5414, 0.5483], ["H", "2i", 0.3278, 0.3561, 0.131], ["H", "2i", 0.3226, 0.7003, 0.023], ["H", "2i", 0.3303, 0.8427, 0.419], ["H", "2i", 0.3786, 0.6452, 0.7405], ["H", "2i", 0.3729, 0.029, 0.8455], ["H", "2i", 0.3777, 0.6559, 0.2643], ["H", "2i", 0.3818, 0.2731, 0.8379], ["H", "2i", 0.4177, 0.861, 0.0069], ["H", "2i", 0.3977, 0.0138, 0.6572], ["O", "2i", 0.3909, 0.221, 0.4639], ["N", "2i", 0.1866, 0.0858, 0.2145], ["N", "2i", 0.3576, 0.1113, 0.272]], "relaxed_in": "r²SCAN+rVV10", "before_relaxation": {"source": "a measured one from the Crystallography Open Database", "space_group": "P-1", "cell": {"a": 6.484, "b": 9.942, "c": 9.963, "alpha": 85.84, "beta": 72.13, "gamma": 80.36}, "sites": [["C", "2i", 0.0053, 0.2004, 0.2673], ["C", "2i", 0.0073, 0.6861, 0.8433], ["C", "2i", 0.0572, 0.2739, 0.3829], ["C", "2i", 0.0579, 0.4216, 0.3261], ["C", "2i", 0.0966, 0.8655, 0.1708], ["C", "2i", 0.1405, 0.9499, 0.2782], ["C", "2i", 0.1598, 0.4024, 0.1672], ["C", "2i", 0.1808, 0.5173, 0.663], ["C", "2i", 0.2249, 0.59, 0.7817], ["C", "2i", 0.2813, 0.2013, 0.3845], ["C", "2i", 0.324, 0.7963, 0.0881], ["C", "2i", 0.3572, 0.8755, 0.3028], ["C", "2i", 0.4359, 0.756, 0.2016], ["C", "2i", 0.4932, 0.0141, 0.7288], ["H", "2i", 0.0017, 0.7971, 0.2184], ["H", "2i", 0.0154, 0.2814, 0.0598], ["H", "2i", 0.0165, 0.9578, 0.3679], ["H", "2i", 0.0256, 0.9246, 0.1081], ["H", "2i", 0.0553, 0.7322, 0.5231], ["H", "2i", 0.1344, 0.4778, 0.3692], ["H", "2i", 0.1377, 0.8348, 0.6942], ["H", "2i", 0.1531, 0.4892, 0.1122], ["H", "2i", 0.1965, 0.4172, 0.6796], ["H", "2i", 0.258, 0.5236, 0.854], ["H", "2i", 0.2817, 0.5378, 0.5695], ["H", "2i", 0.3118, 0.353, 0.1417], ["H", "2i", 0.3151, 0.7151, 0.0394], ["H", "2i", 0.3301, 0.8416, 0.4027], ["H", "2i", 0.3484, 0.6422, 0.7431], ["H", "2i", 0.384, 0.0257, 0.8233], ["H", "2i", 0.3923, 0.6705, 0.2509], ["H", "2i", 0.4026, 0.2569, 0.8396], ["H", "2i", 0.4028, 0.86, 0.0176], ["H", "2i", 0.4153, 0.0168, 0.6571], ["O", "2i", 0.3848, 0.2209, 0.4629], ["N", "2i", 0.19, 0.0864, 0.2175], ["N", "2i", 0.3559, 0.1125, 0.277]]}}, "values": {"formation_energy_eV_per_atom": -0.124, "energy_above_hull_meV_per_atom": 148, "cohesive_energy_eV_per_atom": 4.64, "band_gap_eV": 4.11, "gap_is_direct": false, "least_direct_gap_eV": 4.21, "density_g_per_cm3": 1.37, "volume_Å3_per_atom": 7.63, "magnetic_order": "none", "covalent_groups_of_non_metals_per_formula_unit": {"C14H20N2O": 1}, "dimensions_of_bonding": 0, "is_polar": false, "nearest_neighbours_Å": {"C–H": 1.09, "C–O": 1.23, "C–N": 1.36}, "neighbours": {"C1 and C6": "1 H at 1.09 to 1.10 Å, 1 N at 1.48 to 1.49 Å and 2 C at 1.53 to 1.56 Å", "C2, C3, C4 and C12": "1 H at 1.09 Å and 3 C at 1.51 to 1.56 Å", "C5, C7, C8, C9, C11 and C13": "2 H at 1.09 to 1.10 Å (107 to 109° apart) and 2 C at 1.53 to 1.56 Å (C–C–C 95 to 104°)", "C10": "1 O at 1.23 Å, 1 N at 1.36 Å and 1 C at 1.51 Å", "C14": "2 H at 1.09 Å (110° apart), 1 N at 1.44 Å and 1 C at 1.54 Å (N–C–C 103°)", "H1, H2, H3, H4, H5, H6, H7, H8, H9, H10, H11, H12, H13, H14, H15, H16, H17, H18, H19 and H20": "1 C at 1.09 to 1.10 Å", "O": "1 C at 1.23 Å", "N1 and N2": "1 N at 1.43 Å and 2 C at 1.36 to 1.49 Å"}, "lowest_mixture_of_other_formulas": [{"formula": "CH4", "space_group": "I-43m", "share_of_atoms": 0.405, "formation_energy_eV_per_atom": -0.258, "structure_is_from": "the Materials Project"}, {"formula": "C", "share_of_atoms": 0.297}, {"formula": "NH3·H2O", "space_group": "Pbca", "share_of_atoms": 0.189, "formation_energy_eV_per_atom": -0.675}, {"formula": "NH3", "space_group": "P2_13", "share_of_atoms": 0.108, "formation_energy_eV_per_atom": -0.365, "structure_is_from": "the Materials Project"}], "energy_above_that_mixture_meV_per_atom": 148}, "measured": ["Measured at 200 K: a = 6.484 Å, b = 9.942 Å, c = 9.963 Å, α = 85.84°, β = 72.13° and γ = 80.36° (Organic letters, 2013; COD 1511915). The relaxed volume is 6.2% smaller. In the measured cell, the relaxed fractional coordinates put every atom but H within 0.10 Å of its measured place, and every H within 0.24 Å. A measured place of H is often rough, above all where it was found with X-rays, which hardly see H and put it too near the atom that it is bonded to."], "notes_on_the_results": {"notes": ["DFT reaches this structure both by itself and after a learned potential has taken the relaxation's first steps. No distortion of lower symmetry was looked for, except any that an order of spins or orbitals brings, so the crystal may be unstable against one.", "Its volume ends 6% smaller than in the measured structure from which it began. The calculation leaves out thermal and zero-point expansion.", "The strongest bonds, judged by their lengths, form separate C₁₄H₂₀ON₂ groups, and the shortest contact between those is H–H at 2.09 Å. Between atoms other than H it is C–O at 3.16 Å.", "No moments survive from a start with parallel spins.", "The band gap is indirect, from Γ to the zone-boundary point k = (0.5, 0, 0.5). The least direct gap lies at the zone-boundary point k = (0.5, 0, 0.5). Here k is in the reciprocal axes of the conventional cell."]}, "run_times": {"relaxation_and_ground_state": ["The learned potential PET-MAD, first guess at the structure, which DFT may not use (74 atoms): 63 s on 4 vCPUs (AMD EPYC).", "r²SCAN+rVV10 single point, 2 runs (74 atoms, 18 k-points, spin-polarised): 13 to 20 s each on 16 vCPUs.", "r²SCAN+rVV10 relaxation, 5 runs (74 atoms): from 11 s (12 k-points, 6 steps) to 34 s (18 k-points, 13 steps) on 16 vCPUs (AMD EPYC), summing to 1.7 min.", "r²SCAN+rVV10 single point with band energies, 3 runs (74 atoms, 18 k-points): from 13 s (bands at 30 k-points) to 26 s (bands at 85 k-points) on 16 vCPUs (AMD EPYC), summing to 52 s.", "Together these used 54 vCPU-minutes."]}}